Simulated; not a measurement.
{"formula": "AgIrO4", "space_group": "P-1", "property": "electric field gradients and quadrupole couplings", "method": {"name": "r²SCAN", "program": "dft", "known_error": "These runs use the DFT code's usual PAW data, as the ground state did."}, "notes": ["The gradients are for atoms at rest. Vzz is the tensor's principal value of largest size. A coupling is the size of eQVzz/h, for the isotope's tabulated quadrupole moment Q (Stone, IAEA, INDC(NDS)-0833, 2021). A site's number counts its element's sites in the structure's order.", "Spin–orbit coupling is left out, which can move the gradients at and beside Ir. In our tests it moved some heavy elements' by next to nothing, and Bi's in Bi₂Se₃ by over half.", "The gradients are those of the magnetic state, whose order, uneven filling of the orbitals or slight distortion can give a site a gradient or an asymmetry that the structure's symmetry forbids. Where it makes a site's atoms differ, the largest is given. An NQR line leaves out the hyperfine field of that order, which would split it.", "The gradient at Ir depends on how its open d shell is filled, which spin–orbit coupling, left out here, can change. In our tests on four salts of Fe with nearly degenerate d orbitals, the splittings were mostly 1.6 to 3 times too large.", "The remaining notes are on the crystal's structure and ground state.", "Without a U, r²SCAN can turn an insulating oxide or halide with moments into a metal.", "r²SCAN can give a metal moments that are too large, or that the real one lacks, and can choose the wrong order."], "caution": "Some of these results are doubtful; see the notes after them.", "values": {"sites": {"Ag": {"Vzz_1e21_V_per_m2": -3.75, "asymmetry": 0.62}, "Ir": {"Vzz_1e21_V_per_m2": -7.08, "asymmetry": 0.99, "isotope": "191Ir", "quadrupole_coupling_size_MHz": 140, "highest_NQR_line_MHz": 80.4}, "O1": {"Vzz_1e21_V_per_m2": -8.92, "asymmetry": 0.42, "isotope": "17O", "quadrupole_coupling_size_MHz": 5.52, "highest_NQR_line_MHz": 1.6}, "O2": {"Vzz_1e21_V_per_m2": -4.39, "asymmetry": 0.9, "isotope": "17O", "quadrupole_coupling_size_MHz": 2.72, "highest_NQR_line_MHz": 0.731}, "O3": {"Vzz_1e21_V_per_m2": -7.94, "asymmetry": 0.54, "isotope": "17O", "quadrupole_coupling_size_MHz": 4.92, "highest_NQR_line_MHz": 1.4}, "O4": {"Vzz_1e21_V_per_m2": 23.9, "asymmetry": 0.32, "isotope": "17O", "quadrupole_coupling_size_MHz": 14.8, "highest_NQR_line_MHz": 4.35}}}, "structure": {"cell": {"a": 5.126, "b": 5.299, "c": 6.245, "alpha": 67.43, "beta": 74.26, "gamma": 86.25}, "sites": [["Ag", "2i", 0.1548, 0.3569, 0.3083], ["Ir", "2i", 0.2901, 0.0808, 0.8493], ["O", "2i", 0.0153, 0.1464, 0.1131], ["O", "2i", 0.2173, 0.4013, 0.6301], ["O", "2i", 0.4151, 0.7649, 0.0827], ["O", "2i", 0.439, 0.9895, 0.4154]], "relaxed_in": "r²SCAN", "starting_structure": "a calculated one from the Alexandria database"}, "ground_state": {"method": "r²SCAN", "program": "dft", "energy_above_hull_meV_per_atom": 93, "magnetic_order": "antiferromagnetic", "kind_of_order_is_decided_in_this_method": false}, "notes_on_the_results": {"notes": ["By Löwdin's projections in the DFT code, Ir's d orbitals hold 6.76 electrons, and dxy + dx²−y² − (dxz + dyz)/2 − dz² is −0.02, with z along the axis of Vzz. These counts move charge from anions to cations, so they compare only between sites with like neighbours, and to about 0.03 electron. A positive imbalance makes Vzz more positive, but uneven p orbitals, which aren't counted, often outweigh it.", "The gradient at Ir is less sure than the known error says.", "At Ag, O1, O2, O3 and O4, a coarser mesh of k-points may change the gradient by up to a quarter, or by 0.04 × 10²¹ V/m² where it is small.", "Where the asymmetry is near 1, Vzz's sign and axis say little.", "The remaining notes are on the crystal's structure and ground state.", "The magnetic order is undecided, since the lowest states are too close to rank with confidence.", "We don't give the band gap with spin–orbit coupling, which is in doubt."]}, "run_times": {"this_property": ["r²SCAN single point with electric field gradients (24 atoms, 700 k-points, spin-polarised): 2.8 min on 16 vCPUs (Intel Xeon).", "r²SCAN single point with electric field gradients on a coarser k-mesh as a check (24 atoms, 320 k-points, spin-polarised): 75 s on 16 vCPUs (Intel Xeon).", "r²SCAN single point (24 atoms, 336 k-points, spin-polarised): 5.3 min on 16 vCPUs (AMD EPYC).", "Together these used 2.5 vCPU-hours."]}}